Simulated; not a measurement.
{"formula": "NiCrN2", "space_group": "I-42d", "property": "optical response and colour of a metal", "method": {"name": "r²SCAN", "program": "dft", "known_error": "In our tests on 21 metals, its reflectance near 633 nm missed the measured one by 4 percentage points in the median, but by 19 to 28 in copper, TiN and AuAl₂, and in an earlier test by 38 in VN."}, "notes": ["The spectrum is that of independent particles, without local fields or spin–orbit coupling. The free electrons' damping isn't calculated, but taken as 0.1 eV. The transitions between bands are smeared by 0.1 eV, and their lifetimes, which would smooth peaks and dips, are left out.", "A reflectance is a flat surface's at normal incidence, and the colour is that of its mirror reflection in daylight. They and ε are means over polarisations. The film is free-standing and has that mean ε, and the sunlight is AM1.5G. The sphere is far smaller than the wavelength, and a value for a range is a mean over photon energy. The dip is the lowest clear local minimum from 390 to 750 nm, and its place is only rough.", "These are the figures of the magnetic order that is given, and can change much with that order. The plasma energy and colour can be far off if the moments are false.", "The lowest plasmon is taken as the first energy at which ε₁ rises through zero with an ε₂ under 2, or under 5 if that zero is sharp. The strongest peak of energy loss can lie far higher. Over 8 eV ε₁ often grazes zero, so the plasmon can be many eV wide, and another zero could have counted. Its energy hasn't been tested against measurement.", "The remaining notes are on the crystal's structure and ground state.", "r²SCAN can give a metal moments that are too large, or that the real one lacks, and can choose the wrong order."], "values": {"unscreened_plasma_energy_of_free_electrons_eV": 2.78, "least_unscreened_plasma_energy_over_polarisations_eV": 2.71, "polarisation_of_plasmon_and_onset": "none, as they are those of the mean ε", "lowest_plasmon_eV": 10.41, "interband_onset_eV": null, "reflectance_percent": {"450 nm": 50, "550 nm": 48, "633 nm": 45, "650 nm": 46}, "permittivity_at_633_nm": {"ε1": 5.5, "ε2": 16}, "dip_in_reflectance": {"wavelength_nm": 620, "reflectance_percent": 45}, "interband_ε2": {"0.5 eV": 31, "0.75 eV": 28, "1 eV": 23, "1.25 eV": 25, "1.5 eV": 17, "2 eV": 16, "3 eV": 12, "5 eV": 7.0}, "colour_CIELAB": {"L*": 75, "a*": -2, "b*": -2, "C*": 3}, "sunlight_absorbed_by_an_opaque_piece_percent": 50, "daylight_through_a_10_nm_film_percent": 25, "width_of_hyperbolic_range_eV": 0.0, "absorption_of_a_small_sphere_in_water_um2_per_um3": {"400 to 700 nm": 16, "700 to 1350 nm": 6.2}, "mean_interband_ε2_from_800_to_2500_nm": 24}, "structure": {"cell": {"a": 4.354, "c": 8.671}, "sites": [["Ni", "4a", 0, 0, 0], ["Cr", "4b", 0, 0, 0.5], ["N", "8d", 0.2715, 0.25, 0.125]], "relaxed_in": "r²SCAN", "starting_structure": "a calculated one from the Alexandria database"}, "ground_state": {"method": "r²SCAN", "program": "dft", "energy_above_hull_meV_per_atom": 106, "magnetic_order": "ferrimagnetic"}, "notes_on_the_results": {"notes": ["The free electrons' plasma energy is 2.78 eV (2.7 across c and 2.9 along c). The mean ε₁ first rises through zero at 0.61 eV, but with an ε₂ of 32 that is too damped to count as a plasmon. The lowest zero that is sharp, or has little loss, is the plasmon at 10.41 eV.", "The mean ε₂ of the transitions between bands is already over 1 at 0.3 eV, the lowest energy that is looked at, so no onset is given. A clear window, in which it stays under 1 just above the plasmon, is looked for only where the plasmon lies under 5 eV.", "The absorption of a small sphere of it in water has no strong, clear peak between 0.5 and 5 eV, but rises to 60 μm² per μm³ by 5 eV. The sphere's plasmon needs ε₁ near −3.5 and a small ε₂.", "From 4.98 eV to 6.24 eV, ε₁ is negative for one polarisation and positive for another, and that is the widest of several such stretches. But to count as hyperbolic it has to be larger in size than ε₂ in both, and no such range is 0.05 eV wide. Within that stretch it comes nearest at 5.55 eV, where ε is −1.1 + 5.7i across c and 1.0 + 5.2i along c."]}, "run_times": {"this_property": ["r²SCAN single point with independent-particle optics (8 atoms, 1,024 k-points, 92 bands, k·p interpolation between the k-points, spin-polarised): 2.7 min on 4 vCPUs (Intel Xeon)."]}}